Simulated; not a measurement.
{"formula": "AgInAl4Se8", "space_group": "C2", "property": "relaxed structure and formation energy", "method": {"name": "r²SCAN+rVV10", "program": "dft", "known_error": "On compounds with a large volume per atom in our tests, it missed measured formation enthalpies by 0.06 eV per atom and volumes by 1.7% on average. Its competing phases and elements may have used any of our builds. Put on one zero, their energies agreed within 0.13 meV per atom in nine of ten, but about one magnetic run in fifty ended in another state."}, "notes": ["A learned potential took the relaxation's first steps, and DFT finished it. No distortion of lower symmetry was looked for, except any that an order of spins or orbitals brings, so the crystal may be unstable against one.", "The hull is built from a list of measured and predicted phases of these elements, in the same method. Most of those were relaxed by a learned potential and then loosely by DFT, which in a few left the potential's cell as it was.", "In our tests the cohesive energies of 22 transition metals missed by 0.4 eV per atom on average, and a compound carries its elements' errors in proportion.", "A label such as Al1 counts that element's sites, in the structure's order.", "The formation energy is relative to fcc Ag, fcc In, fcc Al and trigonal Se.", "Our list of phases has no other structure of this formula, so none was compared.", "The relaxed crystal is itself among the listed phases, one from the Materials Project.", "r²SCAN+rVV10 puts Cu's and Ag's filled d levels too high, so such a compound's gap is typically 0.6 to 1.1 eV too narrow, and can close."], "structure": {"cell": {"a": 8.102, "b": 10.757, "c": 8.107, "beta": 90.42}, "sites": [["Ag", "2a", 0, 0, 0], ["In", "2b", 0, 0.5121, 0.5], ["Al", "2a", 0, 0.5201, 0], ["Al", "2b", 0, 0.9911, 0.5], ["Al", "4c", 0.2419, 0.7567, 0.243], ["Se", "4c", -0.0013, 0.3735, 0.7663], ["Se", "4c", 0.0105, 0.863, 0.734], ["Se", "4c", 0.227, 0.1411, 0.4978], ["Se", "4c", 0.2393, 0.6441, 0.9938]], "relaxed_in": "r²SCAN+rVV10", "before_relaxation": {"source": "a calculated one from the Materials Project", "space_group": "C2", "cell": {"a": 8.166, "b": 10.798, "c": 8.179, "beta": 90.37}, "sites": [["Ag", "2a", 0, 0, 0], ["In", "2b", 0, 0.5083, 0.5], ["Al", "2a", 0, 0.5169, 0], ["Al", "2b", 0, 0.9902, 0.5], ["Al", "4c", 0.2398, 0.7545, 0.2436], ["Se", "4c", 0.0029, 0.3716, 0.7667], ["Se", "4c", 0.0078, 0.8642, 0.7336], ["Se", "4c", 0.2284, 0.1379, 0.5005], ["Se", "4c", 0.2371, 0.641, 0.9974]]}}, "values": {"formation_energy_eV_per_atom": -0.861, "energy_above_hull_meV_per_atom": 1, "cohesive_energy_eV_per_atom": 3.89, "band_gap_eV": 1.22, "gap_is_direct": true, "least_direct_gap_eV": 1.22, "density_g_per_cm3": 4.52, "volume_Å3_per_atom": 25.24, "magnetic_order": "none", "dimensions_of_bonding": 3, "is_polar": true, "nearest_neighbours_Å": {"Al–Se": 2.35, "Ag–Se": 2.61, "In–Se": 2.61}, "neighbours": {"Ag": "4 Se (2 at 2.61 and 2 at 2.62 Å) [AgSe₄ tetrahedron]", "In": "4 Se (2 at 2.61 and 2 at 2.62 Å) [InSe₄ tetrahedron, angles 107 to 116°]", "Al1, Al2 and Al3": "4 Se at 2.35 to 2.47 Å [AlSe₄ tetrahedron, angles 98 to 120°]", "Se1 and Se3": "2 Al at 2.45 to 2.47 Å and 1 In at 2.61 to 2.62 Å", "Se2 and Se4": "2 Al at 2.35 to 2.36 Å (106 to 109° apart) and 1 Ag at 2.61 to 2.62 Å"}, "shortest_distances_of_other_pairs_Å": {"Al–Al": 3.76, "Ag–Al": 3.81, "In–Al": 3.89}, "lowest_mixture_of_other_formulas": [{"formula": "InAlSe3", "space_group": "P6_1", "share_of_atoms": 0.357, "formation_energy_eV_per_atom": -0.847, "structure_is_from": "the Materials Project"}, {"formula": "Al2Se3", "space_group": "Pnma", "share_of_atoms": 0.357, "formation_energy_eV_per_atom": -0.996, "structure_is_by_analogy": true}, {"formula": "AgAlSe2", "space_group": "I-42d", "share_of_atoms": 0.286, "formation_energy_eV_per_atom": -0.712, "structure_is_from": "the Materials Project"}], "energy_above_that_mixture_meV_per_atom": 1}, "notes_on_the_results": {"notes": ["Through its 4 Se, Ag shares corners with 8 Al. Through its 4 Se, In shares corners with 8 Al. Through its 4 Se, each Al shares corners with 2 Ag, 2 In and 4 Al (Al–Se–Al 106 to 114°).", "The Al₂Se₃ in the mixture lies 5 meV per atom below a measured form, which is in space group Cc (COD 2310488).", "No moments survive from a start with parallel spins.", "The band gap is direct, at Γ."]}, "run_times": {"relaxation_and_ground_state": ["The learned potential PET-MAD, first guess at the structure, which DFT may not use (14 atoms): 11 s on 4 vCPUs (Intel Xeon).", "r²SCAN+rVV10 single point (14 atoms, 30 k-points, spin-polarised): 38 s on 4 vCPUs (AMD EPYC).", "r²SCAN+rVV10 single point (14 atoms, 128 k-points): 18 s on 16 vCPUs (AMD EPYC).", "r²SCAN+rVV10 relaxation (14 atoms, 30 k-points, 6 steps): 16 s on 16 vCPUs (AMD EPYC).", "r²SCAN+rVV10 single point with band energies (14 atoms, 30 k-points, bands at 72 k-points): 11 s on 16 vCPUs (AMD EPYC).", "r²SCAN+rVV10 single point with band energies (14 atoms, 30 k-points, bands at 5 k-points): 20 s on 4 vCPUs (AMD EPYC).", "Together these used 17 vCPU-minutes."]}}